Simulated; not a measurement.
{"formula": "Sc6InAs2Se3", "space_group": "C2/m", "property": "optical response and colour of a metal", "method": {"name": "r²SCAN", "program": "dft", "known_error": "In our tests on 21 metals, its reflectance near 633 nm missed the measured one by 4 percentage points in the median, but by 19 to 28 in copper, TiN and AuAl₂, and in an earlier test by 38 in VN."}, "notes": ["The spectrum is that of independent particles, without local fields or spin–orbit coupling. The free electrons' damping isn't calculated, but taken as 0.1 eV. The transitions between bands are smeared by 0.1 eV, and their lifetimes, which would smooth peaks and dips, are left out.", "A reflectance is a flat surface's at normal incidence, and the colour is that of its mirror reflection in daylight. They and ε are means over polarisations. The film is free-standing and has that mean ε, and the sunlight is AM1.5G. The sphere is far smaller than the wavelength, and a value for a range is a mean over photon energy.", "The lowest plasmon is taken as the first energy at which ε₁ rises through zero with an ε₂ under 2, or under 5 if that zero is sharp. The strongest peak of energy loss can lie far higher. Over 8 eV ε₁ often grazes zero, so the plasmon can be many eV wide, and another zero could have counted. Its energy hasn't been tested against measurement."], "structure": {"cell": {"a": 17.155, "b": 3.849, "c": 7.959, "beta": 103.79}, "sites": [["Sc", "4i", 0.1697, 0, 0.0944], ["Sc", "4i", 0.1722, 0, 0.5751], ["Sc", "4i", 0.4979, 0, 0.7372], ["In", "2a", 0, 0, 0], ["As", "4i", 0.3333, 0, 0.6657], ["Se", "2c", 0, 0, 0.5], ["Se", "4i", 0.3329, 0, 0.1696]], "relaxed_in": "r²SCAN", "starting_structure": "a calculated one from the Alexandria database"}, "values": {"unscreened_plasma_energy_of_free_electrons_eV": 3.08, "least_unscreened_plasma_energy_over_polarisations_eV": 2.85, "polarisation_of_plasmon_and_onset": "in the direction in which the crystal conducts best", "lowest_plasmon_eV": 17.51, "interband_onset_eV": null, "reflectance_percent": {"450 nm": 31, "550 nm": 35, "633 nm": 40, "650 nm": 41}, "permittivity_at_633_nm": {"ε1": 1.7, "ε2": 11}, "interband_ε2": {"0.5 eV": 27, "0.75 eV": 18, "1 eV": 17, "1.25 eV": 15, "1.5 eV": 13, "2 eV": 10, "3 eV": 8.3, "5 eV": 8.7}, "colour_CIELAB": {"L*": 67, "a*": 2, "b*": 6, "C*": 6}, "sunlight_absorbed_by_an_opaque_piece_percent": 56, "daylight_through_a_10_nm_film_percent": 44, "width_of_hyperbolic_range_eV": 0.0, "absorption_of_a_small_sphere_in_water_um2_per_um3": {"400 to 700 nm": 19, "700 to 1350 nm": 9.2}, "mean_interband_ε2_from_800_to_2500_nm": 17}, "ground_state": {"method": "r²SCAN", "program": "dft", "energy_above_hull_meV_per_atom": 71, "magnetic_order": "none"}, "notes_on_the_results": {"notes": ["The free electrons' plasma energy is 3.08 eV (3.2 at 48° from a, 3.1 along b and 2.9 at 34° from c). The plasmon is given for light polarised in the direction in which the crystal conducts best. That polarisation's ε₁ first rises through zero at 0.82 eV, but with an ε₂ of 20 that is too damped to count as a plasmon. The lowest zero that is sharp, or has little loss, is the plasmon at 17.51 eV.", "Up to 8 eV, the mean ε₂ of the transitions between bands has a local peak of 8.8 at 5.0 eV. For light polarised in the direction in which the crystal conducts best, the ε₂ of the transitions between bands is already over 1 at 0.3 eV, the lowest energy that is looked at, so no onset is given. A clear window, in which it stays under 1 just above the plasmon, is looked for only where the plasmon lies under 5 eV.", "At 633 nm, depending on the polarisation, the reflectance runs from 37 to 46%, a contrast of 9 points.", "The absorption of a small sphere of it in water has no strong, clear peak between 0.5 and 5 eV, but rises to 45 μm² per μm³ by 5 eV. The sphere's plasmon needs ε₁ near −3.5 and a small ε₂.", "From 5.22 eV to 6.71 eV, ε₁ is negative for one polarisation and positive for another, and that is the widest of several such stretches. But to count as hyperbolic it has to be larger in size than ε₂ in both, and no such range is 0.05 eV wide. Within that stretch it comes nearest at 6.44 eV, where ε is −0.77 + 5.8i along b and 0.83 + 6.3i at 27° from c."]}, "run_times": {"this_property": ["r²SCAN single point with independent-particle optics (12 atoms, 270 k-points, 183 bands, k·p interpolation between the k-points): 62 s on 16 vCPUs (AMD EPYC)."]}}